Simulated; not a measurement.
{"formula": "CrN2", "space_group": "P6_3/mmc", "property": "surface energy and band edges", "of": {"face": "(1 0 -1 0)", "termination": "Cr, with 4 N at 0.78 Å beneath it as cut"}, "method": {"name": "r²SCAN on a slab, with HSE06 for the band edges that are marked so", "program": "dft", "known_error": "In our tests on ten faces, ionisation energies were on average 0.4 eV off in HSE06 and 0.8 in r²SCAN, and up to 1.1 and 1.7 too low (MgO), and seven faces' affinities 0.3 and 0.4 eV off on average, and up to 0.9 and 1.2; the surface energy is untested."}, "notes": ["The slab has no spin, so any moment that Cr would take up at the face is left out.", "The band edges given are the crystal's own.", "The surface stress is rough: in our test on one face of a metal, it went from 0.8 to 1.9 N/m with the mesh and the thickness.", "The cut breaks 20.1 Cr–N (1.95 Å) bonds per nm², for the two new faces together.", "The slab is bare and stoichiometric. A learned potential (PET-OMat) chose its cut and starting positions, from which r²SCAN relaxed it, with its middle held. A reconstruction may have been missed."], "caution": "Some of these results are doubtful; see the notes after them.", "structure": {"cell": {"a": 2.714, "c": 7.32}, "sites": [["Cr", "2c", "1/3", "2/3", 0.25], ["N", "4e", 0, 0, 0.0912]], "relaxed_in": "r²SCAN", "starting_structure": "a calculated one from the Open Quantum Materials Database", "slab": {"atoms": 48, "thickness_A": 18.8, "surface_cell": {"a": 2.71, "b": 7.32, "gamma": 90.0}}}, "values": {"surface_energy_J_per_m2": 3.1, "ionisation_energy_eV": 4.26, "electron_affinity_eV": 3.51, "ionisation_energy_hse06_eV": 4.24, "electron_affinity_hse06_eV": 3.53, "work_function_eV": 4.14, "gap_at_face_eV": 0.0, "tensile_surface_stress_averaged_over_directions_N_per_m": 0.0, "outer_atoms_move_out_from_slab_middle_A": {"Cr": -0.15}}, "ground_state": {"method": "r²SCAN", "program": "dft", "energy_above_hull_meV_per_atom": 235, "magnetic_order": "none"}, "notes_on_the_results": {"notes": ["The face has states of its own at the Fermi level. Moments or a larger reconstruction could open a gap and lower the energy.", "HSE06 was run on a mesh that is coarse for a slab with no gap, so its band edges are less sure.", "The remaining notes are on the crystal's structure and ground state.", "At its size, the gap in r²SCAN is typically 20 to 40% too narrow, by our tests, and can be under half the real one."]}, "run_times": {"this_property": ["The learned potential PET-OMat, first guess at the structure, which DFT may not use (6 atoms): 9 s on 4 vCPUs (AMD EPYC).", "The learned potential PET-OMat, screening and relaxations of candidate slabs, 3 runs (at most 128 atoms): from 26 s (1 face) to 9.7 min (13 faces) on 16 vCPUs, summing to 11 min.", "r²SCAN relaxation in a fixed cell (36 atoms, 27 k-points, cell with vacuum, 8 steps): 28 s on 4 vCPUs (AMD EPYC 9R45).", "r²SCAN relaxation in a fixed cell (36 atoms, 70 k-points, cell with vacuum, 6 steps): 41 s on 16 vCPUs (AMD EPYC).", "r²SCAN single point (36 atoms, 140 k-points, cell with vacuum): 20 s on 16 vCPUs (AMD EPYC).", "r²SCAN single point, 3 runs (6 atoms): from 5 s (3,600 k-points) to 75 s (4,620 k-points) on 4 vCPUs, summing to 99 s.", "r²SCAN relaxation in a fixed cell, 6 runs (cell with vacuum): from 6 s (12 atoms, 196 k-points, 3 steps) to 72 s (54 atoms, 70 k-points, 6 steps) on 16 vCPUs, summing to 2.7 min.", "r²SCAN relaxation in a fixed cell (12 atoms, 81 k-points, cell with vacuum, 5 steps): 8 s on 4 vCPUs (Intel Xeon).", "r²SCAN single point, 5 runs (cell with vacuum): from 8 s (18 atoms, 400 k-points) to 65 s (54 atoms, 140 k-points) on 16 vCPUs (Intel Xeon), summing to 2.8 min.", "r²SCAN single point, 3 runs (cell with vacuum): from 10 s (12 atoms, 64 k-points) to 35 s (30 atoms, 24 k-points) on 4 vCPUs (Intel Xeon), summing to 62 s.", "HSE06 single point with band energies (6 atoms, 400 k-points, bands at 2 k-points): 15 s on 16 vCPUs (Intel Xeon).", "HSE06 single point (6 atoms, 400 k-points): 8 s on 16 vCPUs (AMD EPYC).", "r²SCAN single point with band energies, 2 runs (6 atoms, bands at 1 k-point): 4 s (400 k-points) and 7 s (484 k-points) on 4 vCPUs (Intel Xeon).", "HSE06 single point, 3 runs (cell with vacuum): from 25 s (12 atoms, 64 k-points) to 4.0 min (36 atoms, 24 k-points) on 16 vCPUs (Intel Xeon), summing to 5.1 min.", "Together these used 6.3 vCPU-hours.", "These runs were for 3 cuts of its faces together."]}}